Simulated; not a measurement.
{"formula": "Sr6Co5O15", "space_group": "C2", "property": "magnetic ground state among collinear orders", "method": {"name": "r²SCAN+U (U = 2.3 eV on Co)", "program": "dft", "known_error": "On oxides and halides with a U in our tests, it told rightly whether a magnet has a net moment or is an antiferromagnet in 158 of 184, missed measured ordered moments by 0.3 μB on average, and gave an order to 10 of 11 that really have none."}, "notes": ["The moments are spins alone, and a site's is that within a sphere whose radius is about 0.4 of its atom's shortest bond.", "A label such as Co1 counts that element's sites, in the structure's order.", "In our tests on oxides, the gap in r²SCAN with a U missed measured ones by 0.5 eV on average, and was about as often too wide as too narrow.", "With a U, an order of the d orbitals can distort a crystal far more than it really does."], "caution": "Some of these results are doubtful; see the notes after them.", "values": {"magnetic_order": "ferrimagnetic", "kind_of_order_is_decided_in_this_method": false, "net_moment_μB_per_formula_unit": 1.0, "magnetisation_T": 0.036, "site_moments_μB": {"Co1": -1.04, "Co3": 0.96, "O5": -0.05, "O6": 0.06, "O2": -0.05}, "list_of_orders": [{"order": "spins opposed in all of the Co1–Co3 pairs at 2.51 Å, none of the Co3–Co3 pairs at 5.55 Å and all at 5.64 Å", "energy_meV_per_magnetic_atom": -6.7}, {"order": "spins opposed in all of the Co1–Co3 pairs at 2.51 Å, all of the Co3–Co3 pairs at 5.55 Å and all at 5.64 Å", "energy_meV_per_magnetic_atom": -6.6}, {"order": "the ground state's order (spins opposed in all of the Co1–Co3 pairs at 2.51 Å, none of the Co3–Co3 pairs at 5.55 Å and none at 5.64 Å)", "energy_meV_per_magnetic_atom": -6.5}, {"order": "parallel spins", "energy_meV_per_magnetic_atom": 0}]}, "structure": {"cell": {"a": 9.965, "b": 9.522, "c": 6.892, "beta": 93.07}, "sites": [["Sr", "2a", 0, 0, 0], ["Sr", "2b", 0, 0.8281, 0.5], ["Sr", "4c", 0.1531, 0.2977, 0.8124], ["Sr", "4c", 0.1815, 0.4616, 0.3574], ["Co", "2a", 0, 0.6371, 0], ["Co", "4c", 0.0984, 0.1423, 0.4009], ["Co", "4c", 0.2036, 0.6413, 0.7998], ["O", "2b", 0, 0.2971, 0.5], ["O", "4c", 0.0409, 0.5371, 0.78], ["O", "4c", 0.077, 0.0639, 0.6544], ["O", "4c", 0.0818, 0.7832, 0.8514], ["O", "4c", 0.1232, 0.23, 0.1557], ["O", "4c", 0.1891, 0.6048, 0.059], ["O", "4c", 0.1931, 0.99, 0.2866], ["O", "4c", 0.2218, 0.7084, 0.5403]], "relaxed_in": "r²SCAN+U (U = 2.3 eV on Co)", "starting_structure": "a calculated one from the Materials Project"}, "ground_state": {"method": "r²SCAN+U", "program": "dft", "energy_above_hull_meV_per_atom": 0}, "notes_on_the_results": {"notes": ["By their coarse meshes of k-points, the list's energies can be several meV off.", "The crystal's relaxation began in space group R32 with 26 atoms in the primitive cell, and didn't keep that symmetry.", "One compound that might be among its lowest competing phases, Sr₅Co₄O₁₂ (from the Materials Project, space group P-3c1, with 126 atoms in its primitive cell), went uncalculated, so the energy above the hull may be too low.", "The magnetic order is undecided, since the lowest states are too close to rank with confidence. One of them has opposed spins and no net moment, and the values are for another. Spins are opposed in all of the Co1–Co3 pairs at 2.51 Å.", "This is the lowest state found from 16 collinear starts. The list's distances and energies, per magnetic atom, are from rougher runs with fewer k-points, on the structure relaxed from parallel spins. With the two compared states relaxed and with the full k-points, this state lies 7.0 meV per magnetic atom below parallel spins. The order that is lowest in the list ends 0.2 meV per magnetic atom above this one. The list leaves out further states, from −6.5 up. The atoms that count as magnetic here are 3/5 of the Co.", "The electrons with a U may settle in several states, and this is the lowest that a search found in this cell. The orbitals with a U have less symmetry than the starting structure, and the atoms were free to follow. A run that starts from free atoms' orbitals, with high parallel spins, ends instead in a metal with moments of 3.0 μB. Before DFT's relaxation, which may have begun from a structure that a learned potential had relaxed, that lies 49 meV per atom above the lowest state that a search of the orbitals finds."]}}